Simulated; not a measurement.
{"film": "amorphous In–Ga oxide (In:Ga = 3:1)", "defect": "one added H", "method": "Plane-wave PAW DFT in VASP 6.6.1, with the potentials In_d, Ga_d_GW, Zn, O and H, at 450 eV, in a periodic amorphous cell of about 72 metal atoms, made self-consistent at the one k-point (¼, ¼, ¼). Each run begins with a rough one in PBEsol, which in a charged cell gives a BRMIX warning, as it starts from neutral atoms. Every run is a single point at a structure that r²SCAN relaxed in our DFT code, in a cell that a learned potential had quenched. A defect's structure is a minimum from a search about one site. It needn't be the lowest there, nor its charge the stable one. The cell has one defect for about 100 O, and a uniform background cancels any charge. Its O are matched to the perfect film's by the least movement, which also names any vacant site, and a distance from the defect is from the nearest of that site and its H. r²SCAN and LAK are meta-GGAs, and HSE06 is a screened hybrid. A shift is a core electron's binding energy, as XPS sees it, less its element's mean in the perfect cell. An initial-state shift has no hole, and is that of the depth of r²SCAN's 1s level, for the metals too. A shift with the hole comes from the cost in total energy of taking an electron from one atom's O 1s, In 3d, Ga 2p or Zn 2p shell and out of the cell, while the valence electrons relax, without spin, and the atoms and the other core electrons are held. That cost less the 1s level's depth is set against its mean over eight O, or two atoms of that metal, drawn at random from the perfect cell, and the difference is added to the initial-state shift. A defect's cell is aligned with the perfect one on the levels of the half of the atoms that lie furthest from the defect. The atoms described are any hydroxyl's O, the nearest metal to any H on metal and, where electrons are trapped, the nearby metal or pair of metals whose spheres gain most s electrons in r²SCAN. Beside an H, those must also match the metals that hold the electrons in our DFT code. If that leaves no O or no metal, the most changed one is added, which is that within 4 Å whose 1s level the defect moves most, up or down. In, Ga and Zn count as bonded to O within 2.65, 2.35 and 2.5 Å, and to H within 2.45, 2.2 and 2.25, and H to O within 1.3.", "film's_making": "The film is modelled by 8 cubic, periodic and stoichiometric cells of 180 atoms, with no surface and no hydrogen of their own. A learned potential cooled each from a melt, at 10 K/ps from 1,900 to 700 K, at no pressure. r²SCAN relaxed the cells to zero pressure, though a cube keeps a shear stress of about 1 GPa, and aged them: it put a vacancy (neutral, and +2) or a proton at each O, or a hydride beside each metal atom, relaxed, undid that and relaxed again, and kept any form that was over 0.04 eV lower with no O–O or metal–metal bond. A wider search can still find lower ones. A sputtered or ALD film isn't made so, and its structure may differ.", "known_errors": "An initial-state shift can have the wrong sign beside a defect: in our first 450 or so defects, r²SCAN's hole added 0.4 to 1.0 eV at a hydroxyl, and took 0.3 to 1.0 eV from a metal with trapped electrons, 0.2 ± 0.1 from a hydride's metal and 0.1 ± 0.2 from an O beside a vacancy. Beside a charged defect that was alone, with no free carriers, the shifts would be roughly 0.2 eV higher for each positive charge and lower for each negative one, which can be 100% of them, and that isn't added. The few drawn atoms leave the zero of the shifts with a hole unsure by about 0.04 eV, or 8% of a shift of 0.5 eV. In five defects' cells, a cutoff of 600 eV or four k-points moved r²SCAN's shifts by at most 0.01 eV, or 2% of their mean size. Between gases, such shifts were within about 5% of those of PySCF with all electrons, though each metal had only two or three gases. No larger cell was tried, and no second code has repeated a film.", "lab_check": "Against hydroxyls' measured O 1s shifts in eight crystalline hydroxides and oxyhydroxides, r²SCAN's were 14% (0.16 eV) off on average, mostly too small, which passes our bar of 25%. LAK's and HSE06's were 12% off. In amorphous InGaZnO₄, ZnGa₂O₄ and ZnAl₂O₄, seven separations of O 1s from a metal's line, less the same in that metal's own oxide, were 92% (0.23 eV) off in r²SCAN, which misses that bar, though the sources themselves scatter by 0.1 to 0.3 eV. The shifts of metal–metal bonds in GaSe and InSe had the right sign and were 33% too small, but are too few for a test. No shift at a vacancy or a hydride was checked.", "series": "XPS shifts: added H atoms in amorphous In–Ga oxide (In:Ga = 3:1)", "cell": {"name": "cell 1, site 87", "atoms_with_no_defect": "In54 Ga18 O108", "side_Å": 13.27, "film's_density_g/cm³": 6.51}, "charge": "−1", "hydrogen_is": "H on metal", "atoms_within_4_Å_of_the_defect_or_described_below,_by_their_numbers_in_this_cell,_xyz_in_Å": "H 180: 0.00 0.00 0.00; In 49: -1.30 -0.15 -1.24; In 51: 1.43 0.56 1.28; O 86: 0.22 2.32 0.28; O 138: -0.18 -0.47 2.30; O 146: 0.49 -0.99 -2.13; Ga 64: 1.63 -1.96 -1.11; O 129: 2.56 -1.13 0.22; O 118: -2.21 -1.78 -0.24; In 13: -0.98 -2.36 1.51; Ga 54: -0.15 2.75 -1.44; O 175: -1.68 1.84 -1.89; O 103: 0.42 -3.18 -0.23; O 87: -3.06 0.67 1.26; O 151: 2.98 1.90 0.74; O 155: 1.40 2.26 -2.50; In 1: -2.02 0.24 3.16; O 113: -2.26 -0.85 -2.99", "about_this_form": ["A wider search in r²SCAN has since found a lower form at this site and charge.", "The perfect film here is a lower form of the cell, to which the search for this defect led, though the drawn atoms are the first form's.", "This form came from a search for H on metal, which usually isn't the lowest at this charge: in r²SCAN a hydroxyl beside a metal–metal bond is often lower."], "atoms": [{"line": "O 1s of atom 86", "is": "the most changed O within 4 Å", "neighbours_(and_how_many_O_each_metal_has)": "Ga at 1.81 Å (4 O), In at 2.06 Å (5 O), In at 2.37 Å (6 O)", "from_the_defect_Å": 2.35, "in_the_perfect_film": "Ga at 1.84 Å (4 O), In at 2.17 Å (5 O), In at 2.37 Å (6 O)", "moved_from_there_Å": 0.35, "initial-state_shift_in_r²SCAN_eV": -0.59, "of_which_the_change_from_the_perfect_film_eV": -0.4, "shift_with_the_hole_eV": {"r²SCAN": -0.55, "LAK": -0.57, "HSE06": -0.59}}, {"line": "In 3d of atom 49", "is": "the nearest metal to an H on metal", "neighbours": "O at 2.12, 2.12, 2.13 and 2.18 Å; H at 1.80 Å; nearest metal Ga at 3.12 Å", "from_the_defect_Å": 1.8, "in_the_perfect_film": "O at 2.06, 2.07, 2.14 and 2.16 Å; nearest metal Ga at 3.07 Å", "moved_from_there_Å": 0.28, "initial-state_shift_in_r²SCAN_eV": 0.03, "of_which_the_change_from_the_perfect_film_eV": -0.51, "shift_with_the_hole_eV": {"r²SCAN": -0.18, "LAK": -0.22, "HSE06": -0.19}}], "other_atoms_within_4_Å": {"columns": "the atom (and its neighbours), its distance from the defect in Å, its initial-state shift in r²SCAN, and the change in that from the perfect film, in eV", "rows": ["In 51 (6 O and 1 H, was 6 O) 2.00 0.16 0.07", "O 138 (In4) 2.35 -0.19 -0.11", "O 146 (In2Ga) 2.40 -0.29 -0.36", "Ga 64 (4 O) 2.78 -0.30 -0.18", "O 129 (InGa2) 2.80 -0.23 -0.15", "O 118 (In3) 2.85 -0.15 -0.13", "In 13 (6 O) 2.97 0.03 0.16", "Ga 54 (4 O) 3.11 -0.23 -0.19", "O 175 (In2Ga) 3.13 0.15 -0.15", "O 103 (In3Ga) 3.22 0.65 0.05", "O 87 (In2Ga) 3.38 -0.10 -0.31", "O 151 (In3) 3.61 -0.55 -0.05", "O 155 (In2Ga2) 3.64 0.90 -0.05", "In 1 (6 O) 3.76 -0.12 -0.21", "O 113 (In4) 3.85 -0.29 0.01"]}, "initial-state_shifts_in_r²SCAN_of_the_cell's_108_O": {"mean_change_from_the_perfect_film_of_the_11_within_4_Å_eV": -0.15, "greatest_eV": {"here": 0.9, "at_the_same_sites_in_the_perfect_film": 0.95}, "number_over_+0.8_eV": {"here": 3, "at_the_same_sites_in_the_perfect_film": 2}}, "rough_addition_to_the_shifts_beside_the_defect_if_it_were_alone,_with_no_background_or_free_carriers,_as_a_point_charge_in_the_film's_calculated_static_permittivity_eV": -0.17, "mean_seconds_for_one_hole_on_16_vCPUs,_with_the_last_two_starting_from_r²SCAN's_orbitals": {"the start in PBEsol": 306, "r²SCAN": 463, "LAK": 742, "HSE06": 2672}, "run_times": ["r²SCAN ground state, with core levels and field gradients, in VASP, 2 runs (180 to 181 atoms): 645 to 748 s each on 16 vCPUs (AMD EPYC, Intel Xeon).", "single points with a core hole in r²SCAN, then LAK, then HSE06, in VASP, 2 runs (181 atoms): 3,921 to 4,449 s each on 16 vCPUs (AMD EPYC).", "LAK ground state, with core levels and field gradients, in VASP (181 atoms): 847 s on 16 vCPUs (Intel Xeon).", "HSE06 ground state, with core levels and field gradients, in VASP (181 atoms): 3,478 s on 16 vCPUs (AMD EPYC)."]}